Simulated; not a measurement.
{"formula": "CsHoZnTe3", "space_group": "Cmcm", "property": "relaxed structure and ground state", "method": {"name": "r²SCAN+rVV10", "program": "our DFT code", "spin_orbit_shift_from": {"band gap": "r²SCAN+SOC in VASP"}, "in_general": "The crystal is relaxed with density functional theory in our DFT code, a plane-wave PAW code, using r²SCAN+rVV10, with spin. That is r²SCAN, a meta-GGA functional, with the nonlocal rVV10 term for dispersion forces. DFT starts from a learned potential's guess (PET-MAD or PET-OMat) where that lies near the starting structure, and from the starting structure too where the guess goes far. A few collinear magnetic orders are tried wherever a moment survives, and the relaxation keeps the starting symmetry unless such an order lowers it. All this is at 0 K, for perfectly ordered crystals, without zero-point energy, spin–orbit coupling or a Hubbard U.", "caveats": ["The edges weren't searched for, so the gap with spin–orbit coupling may be narrower.", "Holding 4f in the core leaves false steps in formation energy. Beyond La's own error against measurement, our sesquioxides in plain r²SCAN are bound too weakly by 0.4 eV for each Pr, 0.25 for Nd and 0.1 for Sm, and too strongly by up to 0.1 for Tb to Er and 0.2 for Tm.", "The steps are smaller in alloys. The energy above competing phases mostly cancels these steps. A frozen 4f shell overstates the lanthanides' contraction. In our r²SCAN tests against measured cells, insulators' volumes were typically 2% too large with Pr or Nd and 1 to 2% too small with Dy to Tm, against 0.5% too large with Y, La or Lu.", "Our PAW files hold the 4f electrons of Ho in the core, as those of a trivalent ion, so its 4f moments and levels are left out unless a method treats that shell by name."]}, "notes": ["Ho is calculated as trivalent, with its 4f electrons held in the core, so their moment and levels are left out. Its PAW file is pslibrary's, regenerated by Quantum ESPRESSO 7.5's atomic code with an added f projector that was set by agreement with VASP.", "Holding 4f in the core leaves false steps in formation energy. Beyond La's own error against measurement, our sesquioxides in plain r²SCAN are bound too weakly by 0.4 eV for each Pr, 0.25 for Nd and 0.1 for Sm, and too strongly by up to 0.1 for Tb to Er and 0.2 for Tm. Gd's and Lu's, with 4f in the valence, are 0.15 and 0.2 too weak on that scale. The steps are smaller in alloys. The energy above competing phases mostly cancels these steps. A frozen 4f shell overstates the lanthanides' contraction. In our r²SCAN tests against measured cells, insulators' volumes were typically 2% too large with Pr or Nd and 1 to 2% too small with Dy to Tm, against 0.5% too large with Y, La or Lu."], "structure": {"cell": {"a": 4.364, "b": 16.744, "c": 11.568}, "sites": [["Cs", "4c", 0, 0.2554, 0.25], ["Ho", "4a", 0, 0, 0], ["Zn", "4c", 0, 0.5402, 0.25], ["Te", "4c", 0, 0.9419, 0.25], ["Te", "8f", 0, 0.3775, 0.5562]], "relaxed_in": "r²SCAN+rVV10", "starting_structure": "a measured one from the Crystallography Open Database", "before_relaxation": {"space_group": "Cmcm", "cell": {"a": 4.376, "b": 16.721, "c": 11.582}, "sites": [["Cs", "4c", 0, 0.2555, 0.25], ["Ho", "4a", 0, 0, 0], ["Zn", "4c", 0, 0.5397, 0.25], ["Te", "4c", 0, 0.9411, 0.25], ["Te", "8f", 0, 0.3776, 0.556]]}}, "values": {"volume_Å3_per_atom": 35.22, "density_g_per_cm3": 5.86, "band_gap_eV": 1.7, "least_direct_gap_eV": 1.7, "band_gap_with_spin_orbit_eV": 1.47, "magnetic_order_without_4f_moments": "none"}, "measured": ["Measured at 153 K: a = 4.376 Å, b = 16.721 Å and c = 11.582 Å (Yao et al., Inorganic Chemistry, 2004; COD 4312035). The relaxed volume is 0.3% smaller. In the measured cell, the relaxed fractional coordinates put every atom within 0.02 Å of its measured place."], "notes_on_the_results": {"notes": ["Relaxed CsHoZnTe₃: space group Cmcm, 12 atoms in the primitive cell, 35.22 Å³ per atom, 5.86 g/cm³", "Neighbours: Cs has 8 Te (2 at 3.81, 4 at 3.84 and 2 at 4.09 Å). Ho has 6 Te (2 at 3.05 and 4 at 3.06 Å) [HoTe₆ octahedron]. Zn has 4 Te (2 at 2.63 and 2 at 2.73 Å) [ZnTe₄ tetrahedron, angles 106 to 117°]. Te1 has 2 Zn at 2.73 Å (106° apart), 2 Ho at 3.05 Å and 2 Cs at 3.81 Å. Te2 has 1 Zn at 2.63 Å, 2 Ho at 3.06 Å and 3 Cs (2 at 3.84 and 1 at 4.09 Å). The shortest Ho–Zn distance is 3.68 Å.", "Formation energy: −1.304 eV per atom, from bcc Cs (space group Im-3m), hcp Ho (space group P6_3/mmc; taken without spin, though weak 5d moments would lower it by about 20 meV per atom), hcp Zn (space group P6_3/mmc) and trigonal Te (space group P3_121).", "Magnetism: no moments survive from a start with parallel spins. Ho's 4f moment is left out, since its 4f electrons are held in the core.", "Band gap (r²SCAN+rVV10): 1.70 eV, direct, at Γ. The conduction bands are as low at the zone-boundary point k = (0, 1, 0), to within 0.01 eV. Here k is in the reciprocal axes of the conventional cell.", "Band gap in VASP's r²SCAN, with spin–orbit coupling: 1.50 eV, against 1.73 eV without it. The edges weren't searched for, so the gap with it may be narrower. The same change would take the gap in our DFT code's r²SCAN+rVV10 to 1.47 eV, and leave it direct, or nearly so.", "In VASP's r²SCAN the coupling raises the formation energy by 0.013 eV per atom, which would take the value in our DFT code's r²SCAN+rVV10 to −1.291."]}, "run_times": {"this_calculation": ["Our DFT code, r²SCAN+rVV10 single point (12 atoms, 24 k-points, spin-polarised): 17 s on 4 vCPUs (AMD EPYC).", "Our DFT code, r²SCAN+rVV10 relaxation (12 atoms, 24 k-points, 7 steps): 21 s on 4 vCPUs (AMD EPYC).", "Our DFT code, r²SCAN+rVV10 relaxation (12 atoms, 120 k-points, 3 steps): 8 s on 16 vCPUs (AMD EPYC).", "Our DFT code, r²SCAN+rVV10 single point with band energies (12 atoms, 24 k-points, bands at 49 k-points): 7 s on 16 vCPUs (AMD EPYC).", "Our DFT code, r²SCAN+rVV10 single point with band energies (12 atoms, 24 k-points, bands at 8 k-points): 18 s on 4 vCPUs (AMD EPYC)."]}}